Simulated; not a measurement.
{"material": "ZrO2 with Ca on 3.12% of the cation sites and Mo on 3.12% of the cation sites, stress-free", "series": ["Fluorite oxides with 1 Ca on cation sites and 1 Mo on cation sites, in a cell of 32 formula units, stress-free: the host changes", "ZrO2 with 1 X on cation sites and 1 Mo on cation sites, in a cell of 32 formula units, stress-free: the element X changes", "ZrO2 with n Ca on cation sites and n Mo on cation sites, in a cell of 32 formula units, stress-free: the number n changes"], "method": "Plane-wave PAW DFT in our DFT code, with static nuclei, in a neutral periodic cell of 32 formula units, Zr30CaMoO64. Structures were searched with the learned potential PET-MAD, which also proposed the steps, and relaxed on r²SCAN+rVV10's forces at the k-point (¼, ¼, ¼). Values in r²SCAN, PBEsol and LDA are each relaxed again in that functional, on its own lattice, and HSE06's are single points on the r²SCAN+rVV10 structures. Energies, gaps and charges are taken on four k-points that include Γ, after a search for lower electronic states, which also tries spin in the main method, and in the others if the gap is narrow. A gap is between the last filled and the first empty level there, a defect's included. The smooth cutoff is centred at 570 eV, or 510 eV in HSE06. The cell's edges are free and its angles held. The polar phase's long axis is a, its polar and spacer layers alternate along b, and its polar axis is c. Space groups are those of the pure oxides. The starting state was tested for a plateau by relaxing its atoms further, towards 0.001 eV/Å, and then its cell if they moved, and any fall of over 0.5 meV per formula unit was kept. The reversed states and any minimum on a route weren't tested so. The cations are in one fixed quasi-random arrangement. Coordinations are Hoppe's effective ones, with their weighted bond lengths. The dopants' and vacancies' sites aren't searched again in the reversed state, so it can differ in energy. Uniform reversal is a climbing elastic band on which the rows of anions along c are held in step, as is the ions' net shift along a and b. The atoms are otherwise free. A barrier is its top over the starting state. That top wasn't tested for a second unstable direction, so a lower way may lie beside it. The polarisation is half the charge that a reversal moves along c, by Berry phases. Those phases, and the images' and the reversed state's energies, are at (¼, ¼, ¼). The steepest slope is the field along c at which the band's own path would run downhill throughout. Nothing is relaxed in a field, so it only estimates the intrinsic coercive field. Real films switch by nuclei and moving walls, at lower fields. The free path holds no atoms, and its barrier depends on the cell's size. It was searched with PET-MAD, on which its way between the saddles rests. The other methods have only the saddle that is highest in the main one.", "known_errors": ["The checks against measurements give mean differences, for r²SCAN+rVV10 unless another method is named. Our marks were set beforehand. A value's is in brackets, and changes between compositions or stresses have to be within 50% of their size, with 80% going the right way.", "The polarisation by the tetragonal route, against spontaneous ones inferred from Y-doped HfO2 films: 12% off on 3 values (mark 20%). This met our marks.", "That polarisation, against √3 times the remanent one of (111) HfO2 films with Ce, Y or Zr: 2.1 times as large on 5 values (mark 20%); the changes are 46% off; 2 of 2 go the right way. This missed our marks. A remanent value counts only the part of a film that is polar and switches.", "The steepest slope of a uniform reversal's energy against its polarisation, on the route where it's least, against the coercive fields along c of (111) HfO2 films with Ce, Y or Zr: 7.7 times as large on 5 values (mark 50%). This missed our marks. Films switch by nuclei and moving walls.", "Barriers have no measured values. Other dopants weren't checked, nor the effects of vacancies or strain.", "VASP's r²SCAN+rVV10 differs by 4% on 22 barriers (of 74 meV per formula unit on average).", "In undoped crystals, on 24 barriers (of 106 meV per formula unit on average), the differences from the RPA are 5% for r²SCAN+rVV10, 7% for r²SCAN, 5% for PBEsol, 9% for LDA and 12% for HSE06.", "The free path is searched twice, the second time harder, and the lower sound one is kept. ", "Our DFT code warns that the Berry phases' mesh is coarse, but 2×2×4 k-points changed 15 polarisations by 0.3% at most.", "Another quasi-random arrangement of the dopants changed 48 uniform barriers by 11% on average, and 37 meV per formula unit at most."], "doubts": ["Some of these results are doubtful; see the notes after them."], "starting_state": {"r²SCAN+rVV10": {"a_b_c_A": [5.277, 5.064, 5.089], "volume_per_cation_site_A3": 33.99, "by_element": {"Ca": {"coordination": 6.8, "bond_A": 2.302, "bader_charge_e": 1.58}, "Zr": {"coordination": 6.7, "bond_A": 2.143, "bader_charge_e": 2.69}, "Mo": {"coordination": 5.9, "bond_A": 1.955, "bader_charge_e": 2.85}, "O": {"coordination": 3.3, "bond_A": 2.134, "bader_charge_e": -1.33}}, "mean_anion_shifts_from_fluorite_A": {"tetragonal_along_a": 0.36, "polar_along_c": 0.283, "antipolar_along_c": 0.278}}, "gap_eV": {"r²SCAN+rVV10": 2.15, "HSE06": 3.13}}, "uniform_reversal": {"by the tetragonal structure": {"motion": "The threefold oxygens go back through their fluorite sites, and the same layers end polar.", "barrier_meV_per_formula_unit": {"r²SCAN+rVV10": 28.1, "r²SCAN": 25.3, "PBEsol": 29.2, "HSE06": 23.2}, "polarisation_uC_per_cm2": {"r²SCAN+rVV10": 52.6, "r²SCAN": 49.5, "PBEsol": 53.4, "LDA": 56.1}, "steepest_slope_as_a_field_there_and_back_MV_per_cm": {"r²SCAN+rVV10": [8.0, 7.6], "r²SCAN": [7.3, 6.8], "PBEsol": [8.2, 7.9], "LDA": [9.0, 8.9]}, "reversed_state's_energy_meV_per_formula_unit": {"r²SCAN+rVV10": -4.3, "r²SCAN": -4.5, "PBEsol": -3.7, "LDA": -3.3}, "r²SCAN+rVV10": {"tetragonal_minimum": "yes", "anions'_mean_travel_against_the_cations_A": 0.567, "effective_charge_of_an_anion_over_that_travel_e": -1.97, "images": {"charge_switched_uC_per_cm2": [0.0, 8.1, 15.9, 26.4, 33.0, 42.0, 52.6, 63.2, 71.6, 77.6, 88.8, 97.2, 105.3], "energy_meV_per_formula_unit": [0.0, 5.8, 18.6, 28.1, 24.4, 11.8, 2.7, 10.6, 20.2, 22.8, 14.3, 1.3, -4.3], "largest_force_left_eV_per_A": 0.06}}, "top": {"r²SCAN+rVV10": {"a_b_c_A": [5.266, 5.093, 5.101], "volume_per_cation_site_A3": 34.2, "by_element": {"Ca": {"coordination": 7.1, "bond_A": 2.324, "bader_charge_e": 1.59}, "Zr": {"coordination": 6.3, "bond_A": 2.134, "bader_charge_e": 2.69}, "Mo": {"coordination": 4.4, "bond_A": 1.846, "bader_charge_e": 2.85}, "O": {"coordination": 3.1, "bond_A": 2.119, "bader_charge_e": -1.33}}, "mean_anion_shifts_from_fluorite_A": {"tetragonal_along_a": 0.317, "polar_along_c": 0.135, "antipolar_along_c": 0.117}}, "gap_eV": {"r²SCAN+rVV10": 2.45, "HSE06": 3.44}}}, "with the layers changing roles": {"motion": "The spacer layers turn polar as the polar ones turn into spacers. Halfway is the Pbcn structure, or the tetragonal one where the antipolar shift vanishes.", "barrier_meV_per_formula_unit": {"r²SCAN+rVV10": 30.0, "r²SCAN": 26.8, "PBEsol": 30.7, "HSE06": 26.2}, "polarisation_uC_per_cm2": {"r²SCAN+rVV10": 52.5, "r²SCAN": 48.0, "PBEsol": 53.2, "LDA": 55.9}, "steepest_slope_as_a_field_there_and_back_MV_per_cm": {"r²SCAN": [7.3, 7.0], "LDA": [8.8, 8.9]}, "reversed_state's_energy_meV_per_formula_unit": {"r²SCAN+rVV10": 0.1, "r²SCAN": -0.4, "PBEsol": 0.1, "LDA": 0.0}, "no_field": "In r²SCAN+rVV10 and PBEsol the band takes another way, or is too irregular for one.", "antipolar_shift_near_halfway_A": {"r²SCAN+rVV10": 0.01, "r²SCAN": 0.03, "PBEsol": 0.01, "LDA": 0.01}, "r²SCAN+rVV10": {"anions'_mean_travel_against_the_cations_A": 0.565, "effective_charge_of_an_anion_over_that_travel_e": -1.97, "images": {"charge_switched_uC_per_cm2": [0.0, 7.0, 4.0, 3.6, 5.7, 9.7, 15.3, 27.8, 37.0, 55.3, 67.1, 77.1, 87.5, 93.8, 99.2, 105.0], "energy_meV_per_formula_unit": [0.0, 4.5, 1.6, 1.3, 3.2, 8.5, 18.0, 30.0, 25.1, 14.1, 25.2, 27.7, 21.2, 11.4, 3.7, 0.1], "largest_force_left_eV_per_A": 0.07}}, "top": {"r²SCAN+rVV10": {"a_b_c_A": [5.264, 5.093, 5.096], "volume_per_cation_site_A3": 34.16, "by_element": {"Ca": {"coordination": 7.1, "bond_A": 2.328, "bader_charge_e": 1.59}, "Zr": {"coordination": 6.3, "bond_A": 2.134, "bader_charge_e": 2.69}, "Mo": {"coordination": 4.6, "bond_A": 1.869, "bader_charge_e": 2.85}, "O": {"coordination": 3.1, "bond_A": 2.122, "bader_charge_e": -1.33}}, "mean_anion_shifts_from_fluorite_A": {"tetragonal_along_a": 0.315, "polar_along_c": 0.127, "antipolar_along_c": 0.11}}, "gap_eV": {"r²SCAN+rVV10": 2.44, "HSE06": 3.42}}}, "across the cation planes": {"motion": "The threefold oxygens go on through a plane of cations, by the Pbcm structure. That moves charge the opposite way to the other two routes.", "barrier_meV_per_formula_unit": {"r²SCAN+rVV10": 126.2, "r²SCAN": 140.1, "PBEsol": 130.3, "LDA": 127.0, "HSE06": 158.6}, "polarisation_uC_per_cm2": {"r²SCAN+rVV10": 67.4, "r²SCAN": 71.2, "PBEsol": 67.3, "LDA": 66.5}, "steepest_slope_as_a_field_there_and_back_MV_per_cm": {"r²SCAN+rVV10": [14.0, 14.4], "r²SCAN": [15.0, 14.9], "PBEsol": [14.9, 15.5], "LDA": [14.9, 15.6]}, "reversed_state's_energy_meV_per_formula_unit": {"r²SCAN+rVV10": 0.2, "r²SCAN": -0.3, "PBEsol": 0.2, "LDA": 0.2}, "r²SCAN+rVV10": {"anions'_mean_travel_against_the_cations_A": 0.707, "effective_charge_of_an_anion_over_that_travel_e": -2.02, "images": {"charge_switched_uC_per_cm2": [0.0, 8.5, 19.2, 33.0, 49.4, 67.9, 86.1, 102.1, 115.6, 126.4, 134.9], "energy_meV_per_formula_unit": [0.0, 7.3, 31.9, 72.5, 110.9, 126.1, 110.9, 72.5, 31.6, 7.1, 0.2], "largest_force_left_eV_per_A": 0.05}}, "top": {"r²SCAN+rVV10": {"a_b_c_A": [5.293, 5.006, 5.005], "volume_per_cation_site_A3": 33.15, "by_element": {"Ca": {"coordination": 6.4, "bond_A": 2.303, "bader_charge_e": 1.58}, "Zr": {"coordination": 6.2, "bond_A": 2.13, "bader_charge_e": 2.67}, "Mo": {"coordination": 5.6, "bond_A": 1.922, "bader_charge_e": 2.84}, "O": {"coordination": 3.0, "bond_A": 2.109, "bader_charge_e": -1.32}}, "mean_anion_shifts_from_fluorite_A": {"tetragonal_along_a": 0.372, "polar_along_c": 0.628, "antipolar_along_c": 0.626}}, "gap_eV": {"r²SCAN+rVV10": 2.18, "HSE06": 3.15}}}}, "easiest_uniform_route": {"r²SCAN+rVV10": "by the tetragonal structure or with the layers changing roles (within 2 meV)", "r²SCAN": "by the tetragonal structure or with the layers changing roles (within 2 meV)", "PBEsol": "by the tetragonal structure or with the layers changing roles (within 2 meV)", "HSE06": "by the tetragonal structure"}, "lowest_free_path_found": {"search": "PET-MAD relaxed 14 paths, towards 3 reversed states. The one that was kept, by its r²SCAN+rVV10 top, began as the route with the layers changing roles, taken as a moving front. It has 2 high summits in PET-MAD, of which r²SCAN+rVV10 refined 1.", "barrier_meV_per_formula_unit": {"r²SCAN+rVV10": 18.5, "r²SCAN": 15.2, "PBEsol": 19.1, "LDA": 19.1, "HSE06": 11.8}, "r²SCAN+rVV10": {"barrier_eV_per_cell": 0.59, "barrier_over_the_lowest_uniform_one": 0.66, "rows_of_oxygen_at_the_top": {"under a fifth of the way": 8, "on their way": 7, "over four fifths of the way": 1}}, "top": {"r²SCAN+rVV10": {"a_b_c_A": [5.275, 5.089, 5.104], "volume_per_cation_site_A3": 34.25, "by_element": {"Ca": {"coordination": 7.1, "bond_A": 2.329, "bader_charge_e": 1.59}, "Zr": {"coordination": 6.4, "bond_A": 2.136, "bader_charge_e": 2.69}, "Mo": {"coordination": 5.0, "bond_A": 1.874, "bader_charge_e": 2.87}, "O": {"coordination": 3.1, "bond_A": 2.123, "bader_charge_e": -1.33}}, "mean_anion_shifts_from_fluorite_A": {"tetragonal_along_a": 0.334, "polar_along_c": 0.167, "antipolar_along_c": 0.16}}, "gap_eV": {"r²SCAN+rVV10": 2.57, "HSE06": 3.57}}}, "changes": {"from": "ZrO2, stress-free", "the barrier to uniform reversal by the tetragonal structure, in meV per formula unit": {"r²SCAN+rVV10": -14.1, "r²SCAN": -15.5, "PBEsol": -12.3, "HSE06": -17.9, "methods_agree_on_the_sign": "yes"}, "the barrier to uniform reversal with the layers changing roles, in meV per formula unit": "Not compared, as the two cases' bands pass by different structures halfway.", "the barrier to uniform reversal across the cation planes, in meV per formula unit": {"r²SCAN+rVV10": -2.9, "r²SCAN": -2.3, "PBEsol": -4.5, "LDA": -3.7, "HSE06": -5.2, "methods_agree_on_the_sign": "yes"}, "the barrier on the lowest free path found, in meV per formula unit": {"r²SCAN+rVV10": -23.7, "r²SCAN": -25.6, "PBEsol": -22.5, "LDA": -19.2, "HSE06": -29.1, "methods_agree_on_the_sign": "yes", "note": "The two paths lead to different reversed states, by different routes, which the methods can rank differently. The two paths differ in kind, as only one has its rows in step at its top."}, "the polarisation that reverses by the tetragonal structure, in μC/cm²": {"r²SCAN+rVV10": -1.1, "r²SCAN": -2.2, "PBEsol": -1.1, "LDA": -0.3, "methods_agree_on_the_sign": "too close to tell"}, "the polarisation that reverses across the cation planes, in μC/cm²": {"r²SCAN+rVV10": 0.9, "r²SCAN": 3.4, "PBEsol": 1.1, "LDA": 0.4, "methods_agree_on_the_sign": "yes"}}, "r²SCAN+rVV10_structure_at_the_top_by_the_tetragonal_structure": {"cell_A": [[10.532, 0.0, 0.0], [0.0, 10.186, 0.0], [0.0, 0.0, 10.202]], "fractional_positions": {"Ca": "0.0064 0.0017 0.0134", "Zr": "0.0099 0.0059 0.5106; 0.9871 0.2455 0.2569; 0.9971 0.2457 0.7605; 0.0021 0.5024 0.0095; 0.9997 0.5066 0.5160; 0.9906 0.7504 0.2627; 0.9948 0.7510 0.7681; 0.2376 0.0085 0.2556; 0.2407 0.9996 0.7601; 0.2550 0.2399 0.9988; 0.2622 0.2391 0.5116; 0.2422 0.5012 0.7591; 0.2633 0.7526 0.0108; 0.2531 0.7462 0.5107; 0.5048 0.0053 0.0112; 0.5106 0.9979 0.5069; 0.4985 0.2448 0.2646; 0.4932 0.2428 0.7598; 0.5103 0.5095 0.0053; 0.5138 0.4964 0.5102; 0.4990 0.7514 0.2542; 0.4888 0.7426 0.7537; 0.7440 0.0100 0.2546; 0.7458 0.0006 0.7651; 0.7585 0.2447 0.0059; 0.7628 0.2444 0.5130; 0.7401 0.5066 0.2589; 0.7438 0.5056 0.7610; 0.7610 0.7527 0.0081; 0.7569 0.7511 0.5121", "Mo": "0.2333 0.5018 0.2617", "O": "0.1441 0.1451 0.1424; 0.1063 0.1423 0.3895; 0.1489 0.1263 0.6339; 0.1194 0.1431 0.8805; 0.0780 0.3998 0.1664; 0.1726 0.3982 0.3954; 0.0921 0.3814 0.6439; 0.1616 0.3939 0.9080; 0.1586 0.6235 0.1512; 0.0989 0.6366 0.3945; 0.1452 0.6304 0.6427; 0.1033 0.6373 0.9003; 0.1050 0.8739 0.1672; 0.1713 0.9001 0.4176; 0.0857 0.8874 0.6583; 0.1650 0.8819 0.9009; 0.3918 0.1362 0.1322; 0.3589 0.1073 0.3854; 0.3975 0.1142 0.6326; 0.3594 0.1097 0.8842; 0.3205 0.3838 0.1706; 0.4186 0.3473 0.4203; 0.3352 0.3527 0.6663; 0.4139 0.3550 0.9175; 0.4027 0.6312 0.1270; 0.3376 0.6008 0.3705; 0.3941 0.6119 0.6259; 0.3548 0.6146 0.8814; 0.3491 0.8773 0.1545; 0.4179 0.8409 0.4174; 0.3340 0.8531 0.6621; 0.4157 0.8547 0.9105; 0.6395 0.1385 0.1364; 0.6081 0.1298 0.3857; 0.6481 0.1299 0.6368; 0.6043 0.1366 0.8887; 0.5724 0.3985 0.1647; 0.6667 0.3849 0.4071; 0.5884 0.3873 0.6612; 0.6644 0.3953 0.9118; 0.6490 0.6363 0.1344; 0.5958 0.6271 0.3823; 0.6452 0.6298 0.6334; 0.6063 0.6387 0.8826; 0.5924 0.8945 0.1581; 0.6640 0.8873 0.4037; 0.5866 0.8852 0.6569; 0.6590 0.8969 0.9132; 0.8815 0.1256 0.1416; 0.8571 0.1138 0.3897; 0.9008 0.1225 0.6349; 0.8532 0.1252 0.8780; 0.8313 0.3671 0.1539; 0.9184 0.3595 0.4095; 0.8402 0.3671 0.6554; 0.9148 0.3596 0.9068; 0.8998 0.6206 0.1399; 0.8476 0.6151 0.3921; 0.8958 0.6211 0.6432; 0.8539 0.6113 0.8931; 0.8402 0.8623 0.1611; 0.9175 0.8582 0.4124; 0.8370 0.8664 0.6525; 0.8968 0.8582 0.8963"}}, "notes_on_the_results": {"doubts": ["On the free path HSE06 has only a point at the r²SCAN+rVV10 top, and is much lower there. Its own top may lie elsewhere on that path and be higher."]}, "run_times": ["tighter r²SCAN+rVV10 relaxations of the phases in our DFT code, 12 runs (96 atoms): 42 to 156 s each on 8 vCPUs (AMD EPYC, Intel Xeon).", "one route's r²SCAN+rVV10 relaxations and elastic bands in our DFT code, with starts and steps from PET-MAD, 3 runs (96 atoms): 1,651 to 6,298 s each on 8 vCPUs (Intel Xeon).", "a search for paths with PET-MAD, and its r²SCAN+rVV10 saddles in our DFT code, 2 runs (96 atoms): 1,151 to 1,252 s each on 16 vCPUs (AMD EPYC, Intel Xeon).", "r²SCAN+rVV10 single points in our DFT code, with a search for lower electronic states and Bader charges (96 atoms): 3,407 s on 8 vCPUs (Intel Xeon).", "the phases, bands and saddle relaxed again in r²SCAN, in our DFT code, with steps from PET-MAD (96 atoms): 1,492 s on 8 vCPUs (AMD EPYC).", "tighter r²SCAN relaxations of the phases in our DFT code (96 atoms): 181 s on 8 vCPUs (AMD EPYC).", "r²SCAN single points in our DFT code, with a search for lower electronic states (96 atoms): 1,629 s on 8 vCPUs (Intel Xeon).", "the phases, bands and saddle relaxed again in PBEsol, in our DFT code, with steps from PET-MAD (96 atoms): 903 s on 8 vCPUs (AMD EPYC).", "tighter PBEsol relaxations of the phases in our DFT code (96 atoms): 157 s on 8 vCPUs (Intel Xeon).", "PBEsol single points in our DFT code, with a search for lower electronic states (96 atoms): 193 s on 8 vCPUs (Intel Xeon).", "the phases, bands and saddle relaxed again in LDA, in our DFT code, with steps from PET-MAD (96 atoms): 1,516 s on 8 vCPUs (AMD EPYC).", "tighter LDA relaxations of the phases in our DFT code (96 atoms): 139 s on 8 vCPUs (AMD EPYC).", "LDA single points in our DFT code, with a search for lower electronic states (96 atoms): 191 s on 8 vCPUs (Intel Xeon).", "HSE06 single points in our DFT code, with a search for lower electronic states (96 atoms): 58 s on one H100.", "r²SCAN+rVV10 single points in our DFT code, with a search for lower electronic states and Berry phases (96 atoms): 1,379 s on 8 vCPUs (AMD EPYC).", "r²SCAN single points in our DFT code, with a search for lower electronic states and Berry phases (96 atoms): 2,432 s on 8 vCPUs (Intel Xeon).", "PBEsol single points in our DFT code, with a search for lower electronic states and Berry phases (96 atoms): 425 s on 8 vCPUs (AMD EPYC).", "LDA single points in our DFT code, with a search for lower electronic states and Berry phases (96 atoms): 387 s on 8 vCPUs (AMD EPYC).", "r²SCAN+rVV10 single points in our DFT code, with a search for lower electronic states, 2 runs (96 atoms): 168 to 174 s each on 8 vCPUs (AMD EPYC)."]}